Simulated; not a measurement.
{"formula": "Ba2CaWO6", "space_group": "I4/m", "property": "electronic permittivity and Born charges", "method": {"name": "HSE06 perturbation theory, with the ions held, on the structure from r²SCAN", "program": "dft", "known_error": "In our tests of HSE06 on 19 crystals without moments, the electronic permittivity was typically 2% from the measured one, and at worst 35% too low."}, "notes": ["The indices and the reflectance, at normal incidence, hold well below the gap and above the vibrations, and the polarisability is by Clausius and Mossotti's relation. A single permittivity is a mean over directions, and the single index and the reflectance follow from the mean electronic permittivity. The principal indices are listed lowest first, and the birefringence is their spread.", "Tensors have x along a and y in the plane of a and b, and a Born tensor is that of the atom at its site's listed position, with a row for each direction of the field. An element's sites are numbered in the structure's order.", "The structure's stability wasn't tested in HSE06.", "The values leave out spin–orbit coupling.", "The remaining notes are on the crystal's structure and ground state.", "In a wide-gap oxide of Ti, V, Nb, Ta, Mo or W, the gap in r²SCAN is typically 0 to 15% below the measured edge of absorption, by our tests."], "structure": {"cell": {"a": 5.928, "c": 8.441}, "sites": [["Ba", "4d", 0, 0.5, 0.25], ["Ca", "2a", 0, 0, 0], ["W", "2b", 0, 0, 0.5], ["O", "4e", 0, 0, 0.2717], ["O", "8h", 0.2443, 0.2998, 0]], "relaxed_in": "r²SCAN", "starting_structure": "a measured one from the Crystallography Open Database"}, "values": {"electronic_permittivity": 3.97, "refractive_index": 1.99, "principal_refractive_indices": [1.989, 1.989, 1.998], "birefringence": 0.008, "reflectance_below_the_gap": 0.11, "electronic_polarisability_Å3_per_formula_unit": 17.6, "electronic_permittivity_tensor": [[3.96, 0, 0], [0, 3.96, 0], [0, 0, 3.99]], "born_charges_e": [{"site": "Ba", "mean": 2.75, "tensor": [[2.71, -0.05, 0], [0.05, 2.71, 0], [0, 0, 2.82]]}, {"site": "Ca", "mean": 3.06, "tensor": [[3.06, 0.14, 0], [-0.14, 3.06, 0], [0, 0, 3.08]]}, {"site": "W", "mean": 6.97, "tensor": [[6.99, 0.13, 0], [-0.13, 6.99, 0], [0, 0, 6.94]]}, {"site": "O1", "mean": -2.58, "tensor": [[-1.83, -0.03, 0], [0.03, -1.83, 0], [0, 0, -4.09]]}, {"site": "O2", "mean": -2.59, "tensor": [[-3.26, -1.13, 0], [-1.08, -2.65, 0], [0, 0, -1.87]]}]}, "ground_state": {"method": "r²SCAN", "program": "dft", "energy_above_hull_meV_per_atom": 0, "magnetic_order": "none"}, "run_times": {"this_property": ["HSE06 single point (10 atoms, 16 k-points): 9 s on 16 vCPUs (Intel Xeon).", "HSE06 DFPT permittivity and Born charges with their ground state, 2 runs (10 atoms): 79 s (16 k-points) and 5.9 min (4×4×4 k-mesh, 4×4×4 k-mesh for the field's response in a reduced basis, 2×2×2 k-mesh for the exact exchange in that response) on 16 vCPUs (AMD EPYC).", "Together these used 2.0 vCPU-hours."]}}